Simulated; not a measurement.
{"formula": "CuMg2Cl6", "space_group": "C2/m", "property": "orbital make-up of the electronic states", "method": {"name": "r²SCAN+U+rVV10 (U = 3 eV on Cu), with Löwdin's projections of the states", "program": "our DFT code", "known_error": "In our tests on eleven compounds of Cr to Ni, VASP's U, which acts on other orbitals than our DFT code's, gave the d states 1 to 9 points more of the valence edge, in one made the lowest empty state another band's, and moved the d states' centre up by up to 0.4 eV and the anion's p down by up to 0.6 in the five where those were compared, while another choice of orbitals often changes a share by 10 to 60% of itself."}, "notes": ["Our DFT code projects the states on free atoms' orbitals, made orthogonal by Löwdin's method, and our own script averages over energy, so counts and shares are approximate.", "A shell's centre is the mean energy of the middle 80% of its filled states, over all its element's atoms, and its marks are the means around their 10% and 90% points. Its count includes its share of the bonds, so a formally empty shell has one too.", "Energies are from the valence-band top, and states are counted down to −12 eV, or −17 for Cl 3p. A shell may have gaps between its marks, so its centre is a mean and needn't be a level. Weight in a distant band can pull a mark far out, and the centre too.", "The U lowers the filled states of the shell that it acts on and raises the empty ones, so these figures depend on its size.", "The shares of the highest filled and the lowest empty state are means over any states that are degenerate with them. Those within 0.3 eV can differ, since a flatter band nearby can outweigh that state.", "The rest of the states lies in shells that aren't named, such as most elements' outer s, or in no orbital, as between the atoms. Most metals' empty p shells aren't projected on, so their neighbours' counts and shares take in part of that weight.", "The remaining notes are on the crystal's structure and ground state.", "In our tests on five chlorides and bromides, the gap in r²SCAN with a U was up to 1.5 eV too narrow.", "r²SCAN+U+rVV10 can choose the wrong magnetic order, or give one to a crystal that really has none."], "caution": "The crystal's structure or ground state is in some doubt; see the notes after the results.", "values": {"filled_shells": {"Cu 3d": {"electrons_per_atom": 9.3, "centre_eV": -3.79, "lower_mark_eV": -5.2, "upper_mark_eV": -1.9}, "Cl 3p": {"electrons_per_atom": 5.7, "centre_eV": -2.47, "lower_mark_eV": -4.2, "upper_mark_eV": -1.1}}, "shares_within_0.3_eV_of_the_valence_band_top_percent": {"Cl 3p": 77, "Cu 3d": 22, "the rest": 1}, "shares_within_0.3_eV_of_the_conduction_band_bottom_percent": {"Cu 3d": 58, "Cl 3p": 40, "the rest": 2}, "shares_of_the_highest_filled_state_percent": {"Cl 3p": 77, "Cu 3d": 22, "the rest": 1}, "shares_of_the_lowest_empty_state_percent": {"Cu 3d": 61, "Cl 3p": 35, "the rest": 3}}, "structure": {"cell": {"a": 13.17, "b": 3.638, "c": 8.42, "beta": 106.05}, "sites": [["Cu", "2a", 0, 0, 0], ["Mg", "4i", 0.3284, 0, 0.6774], ["Cl", "4i", 0.0328, 0, 0.283], ["Cl", "4i", 0.3066, 0, 0.3734], ["Cl", "4i", 0.365, 0, 0.9744]], "relaxed_in": "r²SCAN+U+rVV10 (U = 3 eV on Cu)", "starting_structure": "a calculated one from the Alexandria database"}, "ground_state": {"method": "r²SCAN+U+rVV10", "program": "our DFT code", "energy_above_hull_meV_per_atom": 27, "magnetic_order": "antiferromagnetic", "kind_of_order_is_decided_in_this_method": false}, "notes_on_the_results": {"notes": ["The remaining notes are on the crystal's structure and ground state.", "Started from a learned potential's guess instead, DFT relaxes the crystal into another form, with space group P-1 and 21.76 Å³ per atom, which is 12 meV per atom lower, and which the energy above the hull doesn't count.", "The magnetic order is undecided, since the lowest states are too close to rank with confidence.", "The electrons with a U may settle in several states, and this is the lowest that a search found in this cell."]}, "run_times": {"this_property": ["Our DFT code, r²SCAN+U+rVV10 single point with density of states (18 atoms, 9×9×9 k-mesh, 16×16×16 k-mesh for the density of states, spin-polarised): 15 min on 16 vCPUs (Intel Xeon)."]}}